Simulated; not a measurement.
{"material": "amorphous Hf₆₂Y₃₈ oxide", "family": "amorphous high-κ oxides", "design": {"base": "Hf", "second": "Y", "second_percent": 38, "third": null, "third_percent": 0, "fourth": null, "fourth_percent": 0, "nitrogen": 0}, "nominal_atomic_percent": {"Hf": 22.06, "O": 64.41, "Y": 13.52}, "method": "One cell of this glass, which learned potentials quenched from the melt and DFT then relaxed. One cell's values scatter about the glass's. Springs kept the hot anions from pairing. So fast a quench leaves more disorder than a real glass has, and the composition may really crystallise or unmix. VASP then calculated the cells in r²SCAN+rVV10 at one k-point, without spin. A cell counts as relaxed if no force is over 0.15 eV/Å. A learned potential proposes how the ions follow a strain or a field, and directions in which it slides are pinned. That can leave one cell's modulus a fifth too high. The moduli are Voigt's averages, an upper bound. Neighbours are counted within 1.32 times the cation's usual distance to its three nearest anions, and their means are over the cations. The mean bond length averages each kind of bond's median. The formation energy is from the elements' crystals and molecules, whose runs had their own cutoff and k-meshes, with no correction. The electrons' responses are plain r²SCAN's. The spectrum is of independent electrons on a finer mesh, with the empty bands raised by HSE06's shift. Tauc's line is fitted where α is 30,000 to 200,000 per cm, and no gap is given where it ends well below the cells' lowest transitions. The index is at 633 nm, from ε∞ in a finite field, with that spectrum's dispersion.", "check_against_measurements": {"summary": "Against measurements on dense films and bulk glasses of oxides and oxynitrides, this method's mean error, and its root-mean-square error in a change, were: density 1% low and 5% (45 cases); Young's modulus 18% low and 21% (29 cases); index 1% high and 3% (34 cases); dielectric constant κ 3% low and 37% (76 cases); Tauc gap 13% low and 23% (31 cases, and 1 with no value). Over amorphous materials of all sorts, they were 1% high and 2% for 50 bond lengths, and 1% high and 13% for 53 coordination numbers. No formation energy or thermal conductivity was compared.", "properties": {"density": {"bar": "met", "least_change_taken_as_resolved": "12%"}, "Young's modulus": {"bar": "missed, with an error in a change of 21% (23% among films), against a bar of 11% and 64% for predicting no change", "least_change_taken_as_resolved": "26%"}, "refractive index": {"bar": "missed, with an error in a change of 4.1% among films, against a bar of 3.5% and 19% for predicting no change", "least_change_taken_as_resolved": "7%"}, "dielectric constant κ": {"bar": "missed, with an error in a change of 37% (45% among films), against a bar of 15% and 90% for predicting no change", "least_change_taken_as_resolved": "57%"}, "Tauc gap": {"bar": "missed, with an error in a change of 23%, against a bar of 9% and 39% for predicting no change", "least_change_taken_as_resolved": "26%"}, "mean bond length": {"bar": "missed, with an error in a change of 2.7% among films, against a bar of 2% and 22% for predicting no change", "least_change_taken_as_resolved": "4%"}, "mean coordination number": {"bar": "missed, with an error in a change of 13% (15% among films), against a bar of 10% and 69% for predicting no change", "least_change_taken_as_resolved": "17%"}}}, "atoms_in_the_cell": {"Hf": 23, "O": 67, "Y": 14}, "density_g_per_cm3": 7.832, "youngs_modulus_gpa": 123.076, "mean_coordination": 6.514, "mean_bond_length_angstrom": 2.194, "formation_energy_ev_per_atom": -3.787, "bulk_modulus_gpa": 97.384, "shear_modulus_gpa": 47.727, "failures": [], "structure_from_the_learned_potential": {"cubic_cell_side_angstrom": 11.119, "positions_angstrom": {"Hf": [[9.801, 6.231, 4.445], [4.594, 2.812, 6.045], [6.128, 5.946, 3.553], [1.579, 2.475, 2.074], [3.956, 8.423, 5.788], [8.968, 3.238, 2.197], [1.069, 4.499, 10.712], [5.679, 9.286, 2.785], [5.186, 1.403, 9.436], [10.032, 4.77, 7.664], [0.102, 9.598, 10.773], [6.389, 9.826, 7.898], [6.69, 0.617, 4.71], [3.372, 0.348, 0.624], [4.814, 4.526, 9.75], [9.719, 0.271, 6.433], [8.512, 8.074, 1.405], [10.677, 1.816, 9.667], [3.798, 5.726, 1.42], [2.34, 9.161, 2.486], [0.528, 6.608, 1.853], [8.157, 8.977, 5.148], [7.735, 3.69, 5.158]], "O": [[9.063, 10.015, 1.798], [9.488, 4.149, 4.085], [4.037, 9.712, 1.45], [4.969, 4.177, 0.611], [4.564, 2.999, 8.166], [6.145, 9.696, 4.874], [4.352, 4.865, 3.187], [8.796, 10.856, 4.517], [8.08, 4.433, 7.082], [10.325, 6.481, 6.459], [6.961, 0.4, 9.263], [9.84, 9.42, 6.685], [0.969, 1.326, 8.394], [0.552, 5.798, 3.806], [5.142, 6.956, 5.05], [0.303, 3.932, 8.989], [6.535, 2.153, 6.223], [6.17, 5.828, 9.039], [3.483, 2.068, 1.701], [7.615, 8.09, 6.863], [3.798, 9.453, 3.965], [9.177, 2.275, 6.085], [9.355, 6.014, 9.053], [0.526, 8.698, 1.566], [7.251, 8.844, 9.338], [10.273, 0.23, 10.868], [5.375, 0.861, 0.291], [1.166, 9.557, 4.071], [6.707, 9.144, 0.94], [9.207, 3.208, 9.235], [9.692, 6.688, 2.345], [1.788, 0.231, 2.233], [9.512, 0.756, 8.333], [6.33, 0.064, 2.695], [9.829, 4.276, 0.771], [0.702, 6.396, 11.042], [9.569, 8.426, 10.789], [7.543, 6.6, 0.377], [0.334, 9.176, 8.847], [2.982, 1.588, 6.531], [7.802, 5.954, 4.909], [2.769, 4.321, 9.712], [7.19, 4.418, 2.648], [7.792, 2.149, 1.038], [0.252, 0.615, 5.281], [7.552, 2.183, 3.746], [4.744, 1.419, 4.488], [1.917, 2.932, 3.989], [5.848, 4.413, 5.267], [2.415, 7.198, 5.714], [7.343, 8.033, 3.313], [10.632, 1.994, 2.709], [2.488, 9.814, 6.465], [2.069, 10.198, 10.731], [5.211, 7.09, 2.059], [0.48, 4.083, 6.472], [3.333, 4.345, 6.293], [6.441, 3.146, 9.746], [4.118, 6.374, 10.676], [5.032, 8.294, 7.469], [9.918, 8.247, 4.421], [1.879, 4.607, 1.577], [7.552, 10.904, 6.603], [4.687, 10.913, 8.227], [3.257, 1.236, 9.935], [0.833, 2.505, 0.142], [2.485, 7.124, 2.404]], "Y": [[7.638, 0.026, 0.425], [11.047, 2.788, 4.894], [0.609, 8.476, 5.944], [2.576, 0.338, 4.851], [10.576, 10.751, 3.106], [2.567, 5.277, 4.569], [2.107, 3.227, 7.823], [2.37, 10.788, 8.495], [7.808, 2.14, 8.054], [6.417, 6.258, 6.846], [8.13, 4.759, 10.437], [5.711, 2.538, 2.035], [9.314, 8.135, 8.579], [5.905, 7.621, 10.616]]}}, "structure_relaxed_by_dft": {"cubic_cell_side_angstrom": 11.084, "positions_angstrom": {"Hf": [[9.787, 6.22, 4.458], [4.575, 2.816, 6.009], [6.124, 5.941, 3.525], [1.569, 2.473, 2.067], [3.941, 8.413, 5.773], [8.959, 3.237, 2.204], [1.011, 4.483, 10.688], [5.649, 9.258, 2.769], [5.163, 1.396, 9.416], [9.982, 4.734, 7.665], [0.134, 9.502, 10.698], [6.388, 9.793, 7.875], [6.685, 0.628, 4.678], [3.352, 0.354, 0.613], [4.776, 4.516, 9.71], [9.683, 0.284, 6.424], [8.477, 8.039, 1.389], [10.644, 1.781, 9.639], [3.778, 5.71, 1.407], [2.33, 9.123, 2.478], [0.512, 6.567, 1.855], [8.142, 8.954, 5.121], [7.713, 3.693, 5.146]], "O": [[9.014, 9.976, 1.802], [9.468, 4.149, 4.086], [4.025, 9.68, 1.432], [4.98, 4.182, 0.596], [4.546, 2.998, 8.127], [6.127, 9.676, 4.864], [4.362, 4.817, 3.147], [8.761, 10.835, 4.499], [8.032, 4.43, 7.064], [10.257, 6.49, 6.487], [6.93, 0.388, 9.242], [9.772, 9.393, 6.645], [0.949, 1.301, 8.341], [0.557, 5.756, 3.81], [5.096, 6.931, 5.006], [0.291, 3.883, 8.961], [6.513, 2.157, 6.184], [6.152, 5.81, 9.011], [3.472, 2.085, 1.681], [7.566, 8.085, 6.836], [3.799, 9.422, 3.939], [9.159, 2.287, 6.092], [9.323, 5.965, 9.068], [0.517, 8.67, 1.57], [7.235, 8.804, 9.318], [10.306, 0.178, 10.839], [5.349, 0.857, 0.297], [1.18, 9.529, 4.07], [6.678, 9.111, 0.932], [9.163, 3.187, 9.224], [9.648, 6.665, 2.359], [1.797, 0.232, 2.226], [9.454, 0.729, 8.334], [6.332, 0.068, 2.671], [9.882, 4.287, 0.784], [0.728, 6.406, 11.0], [9.545, 8.37, 10.745], [7.49, 6.562, 0.393], [0.354, 9.105, 8.747], [2.986, 1.575, 6.513], [7.779, 5.954, 4.894], [2.738, 4.287, 9.706], [7.193, 4.422, 2.627], [7.79, 2.188, 1.005], [0.251, 0.612, 5.266], [7.566, 2.188, 3.724], [4.741, 1.446, 4.427], [1.945, 2.868, 3.999], [5.827, 4.415, 5.233], [2.402, 7.185, 5.712], [7.308, 8.0, 3.298], [10.603, 1.998, 2.71], [2.497, 9.795, 6.429], [2.09, 10.125, 10.682], [5.172, 7.086, 2.04], [0.474, 4.104, 6.457], [3.323, 4.352, 6.28], [6.406, 3.122, 9.713], [4.073, 6.358, 10.624], [5.012, 8.254, 7.456], [9.906, 8.235, 4.395], [1.853, 4.589, 1.579], [7.526, 10.909, 6.589], [4.673, 10.862, 8.207], [3.226, 1.246, 9.889], [0.83, 2.468, 0.141], [2.47, 7.085, 2.423]], "Y": [[7.588, 0.032, 0.449], [11.033, 2.792, 4.891], [0.621, 8.471, 5.983], [2.561, 0.371, 4.797], [10.553, 10.693, 3.085], [2.596, 5.3, 4.552], [2.109, 3.212, 7.808], [2.378, 10.749, 8.447], [7.764, 2.129, 8.031], [6.368, 6.242, 6.823], [8.064, 4.711, 10.442], [5.673, 2.56, 2.056], [9.282, 8.068, 8.524], [5.861, 7.605, 10.58]]}}, "run_times": ["melt and quench on the learned potential PET-MAD-S 1.6 (with VASP's single points, to correct its pressure), 6 runs (101 to 104 atoms): 4,313 to 11,421 s each on 4 vCPUs (AMD EPYC, Intel Xeon).", "r²SCAN+rVV10 relaxation in VASP, 6 runs (101 to 104 atoms): 445 to 922 s each on 16 vCPUs (AMD EPYC).", "r²SCAN response to a field in VASP, 4 runs (101 to 104 atoms): 2,056 to 3,438 s each on 16 vCPUs (AMD EPYC).", "r²SCAN+rVV10 force constants in VASP, 4 runs (101 to 104 atoms): 754 to 1,051 s each on 16 vCPUs (AMD EPYC).", "r²SCAN+rVV10 elastic constants in VASP, 6 runs (101 to 104 atoms): 792 to 2,114 s each on 16 vCPUs (AMD EPYC, Intel Xeon).", "HSE06 levels in VASP, 4 runs (101 to 104 atoms): 264 to 387 s each on 16 vCPUs (AMD EPYC).", "r²SCAN optical spectrum in VASP, 4 runs (101 to 104 atoms): 692 to 1,279 s each on 16 vCPUs (AMD EPYC)."]}